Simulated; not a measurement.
{"formula": "CaLa2Sc2In5", "space_group": "P4/mbm", "property": "magnetic ground state among collinear orders", "method": {"name": "r²SCAN", "program": "dft", "known_error": "On metals with no moment on V to Ni or in an f shell in our tests, it told rightly whether a magnet has a net moment or is an antiferromagnet in 4 of 7, gave moments to 7 of 18 that have no magnetic order, and made weak magnets' moments several times too large. Its competing phases and elements may have used any of our builds. Put on one zero, their energies agreed within 0.13 meV per atom in nine of ten, but about one magnetic run in fifty ended in another state."}, "notes": ["The moments are spins alone, and a site's is that within a sphere whose radius is about 0.4 of its atom's shortest bond.", "The polarisation is averaged over about 0.1 eV."], "caution": "Some of these results are doubtful; see the notes after them.", "values": {"magnetic_order": "ferromagnetic", "kind_of_order_is_decided_in_this_method": false, "net_moment_μB_per_formula_unit": 1.21, "magnetisation_T": 0.052, "site_moments_μB": {"La": 0.13, "Sc": 0.2}, "spin_polarisation_at_fermi_level_percent": 3, "list_of_orders": [{"order": "parallel spins", "energy_meV_per_magnetic_atom": 0}, {"order": "another order (0.2 μB on only half of the Sc)", "energy_meV_per_magnetic_atom": 2.1}, {"order": "spins opposed in all of the Sc–Sc pairs at 4.73 Å (0.2 μB on only half of the Sc)", "energy_meV_per_magnetic_atom": 4.8}, {"order": "no moments", "energy_meV_per_magnetic_atom": 13.8}]}, "structure": {"cell": {"a": 10.697, "c": 4.734}, "sites": [["Ca", "2a", 0, 0, 0], ["La", "4g", 0.1829, 0.6829, 0], ["Sc", "4g", 0.3851, 0.8851, 0], ["In", "2c", 0, 0.5, 0.5], ["In", "8j", 0.0607, 0.2068, 0.5]], "relaxed_in": "r²SCAN", "starting_structure": "a calculated one from the Alexandria database"}, "ground_state": {"method": "r²SCAN", "program": "dft", "energy_above_hull_meV_per_atom": 102}, "notes_on_the_results": {"notes": ["By their coarse meshes of k-points, the list's energies can be several meV off.", "The magnetic order is undecided, since the lowest states are too close to rank with confidence. One of them has opposed spins and no net moment, and the values are for another. DFT often gives a metal weak moments that the real one lacks, so this one's may not be real.", "No state is clearly lower than this one, of those found from ten collinear starts. The list's distances and energies, per La or Sc atom, are from rougher runs with fewer k-points, on the structure relaxed from parallel spins. With the full k-points, and relaxed only where that promised a gain, the best other state lies 1.9 meV per La or Sc atom higher. One rougher run, whose opposed spins are slight within the atomic spheres, ended 2.5 meV per La or Sc atom above parallel spins, and isn't counted among the other states."]}}